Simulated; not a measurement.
{"reaction": "Si(NMe2)3(NSi2H6) → Si(NMe2)3 + NSi2H6", "what": "Loss of NSi2H6 from tris(dimethylamino)(disilylamino)silane as a radical, in the gas", "ligands": {"NMe2": "dimethylamido", "NSi2H6": "disilylamido"}, "about": "Each species is calculated as one uncharged molecule in vacuum, in its lowest form found, whatever its form in a real solid, liquid or vapour. Molecules are chosen to fill series, and some have never been made.", "series": ["Loss of NSi2H6 from M(NMe2)3(NSi2H6) as a radical, in the gas", "Loss of X from Si(NMe2)3X as a radical, in the gas", "Loss of NSi2H6 from Si(NSi2H6)Z3 as a radical, in the gas"], "method": {"program": "The DFT code, in Gaussian basis sets, with all electrons and scalar relativity (X2C).", "structures": "Shapes, conformers and spins were searched with the learned potential OrbMol-v2. The lowest few of each spin were then relaxed in PBE0-D3(BJ), which also gave the harmonic vibrations. That used x2c-TZVPPall on C and H, and the energies' basis on other atoms.", "energies": "Single points on those structures, each with a search for lower electronic states, in x2c-TZVPPall (quadruple zeta from K on) with added diffuse functions, and with no counterpoise correction. Open shells are unrestricted, and so is a singlet where that lowers it. Each species has the spin that is lowest in ωB97M-V, which is the main method. ωB97M(2) is a double hybrid.", "CCSD(T)": "On restricted Hartree–Fock orbitals, in x2c-TZVPPall, plus MP2's change on going to x2c-QZVPPall with added diffuse functions. Hf to Hg instead have cc-pwCVTZ-PP and cc-pwCVQZ-PP, with core potentials. The valence is correlated, with any shells just under it, and the rest is frozen. It isn't extrapolated to a complete basis.", "thermal_terms": "An ideal gas at 1 bar, of rigid rotors with PBE0-D3(BJ)'s unscaled harmonic vibrations. The entropy of modes under about 100 cm⁻¹ is damped by Grimme's formula. Only one conformer counts, so entropies and free energies of floppy molecules are rough. All the methods share these terms, and the spin–orbit shift.", "charges_and_bond_orders": "Intrinsic charges and spin populations come from the DFT code's own form of intrinsic atomic orbitals, and bond orders are Wiberg–Mayer indices in similar orbitals.", "spin_orbit_coupling": "Only degenerate radicals' first-order lowering is counted, from their PBE0 orbitals, or for a free atom from the DFT code's built-in PBE atom."}, "check_against_measurements": "This reaction counts as unchecked, as the check had too few cases like it. On 36 measured main-group bond enthalpies (nearly all to H, halogens or alkyls, and none of them to Ga or In), ωB97M-V is off by a mean of 10 kJ/mol (3.1%), and passes the marks that were set beforehand.", "check_of_the_search": "Of 139 random reactions that were searched again, with 2.5 times the effort and other random starts, 0 of 263 species and 2 of 32 saddles came out over 4 kJ/mol lower. The largest fall in a barrier was 41 kJ/mol (13%). The reaction enthalpies moved by a mean of 0.1 kJ/mol (0.04%). That leaves out 1 whose repeat hadn't ended.", "products_less_reactants": {"enthalpy_at_298_K_kJ_per_mol": {"ωB97M-V": 512.6, "PBE0-D3(BJ)": 482.0, "r²SCAN-D4": 462.1, "ωB97M(2)": 510.2, "CCSD(T)": 507.0}, "agreement": "The 5 values agree on its sign. They span 50 kJ/mol, or 10% of ωB97M-V's.", "its_parts_kJ_per_mol": {"ωB97M-V electronic energy": 526.0, "spin–orbit shift": 0.0, "PBE0-D3(BJ) zero-point energy": -18.1, "heating to 298 K": 4.7}, "PBE0-D3(BJ)_entropy_at_298_K_J_per_mol_K": 230, "ωB97M-V_Gibbs_energy_at_1_bar_kJ_per_mol": {"298 K": 444, "500 K": 399, "700 K": 355}, "D3(BJ)_dispersion's_part_of_PBE0's_value_kJ_per_mol": 36.4}, "the_broken_bond_in_PBE0-D3(BJ)": {"ligand": "NSi2H6", "distances_Å": {"Si–N": 1.737}, "bond_order": 0.77, "relaxed_force_constant_N_per_m": 356, "ligand's_intrinsic_charge_e": -0.43, "ligand's_Bader_charge_e": -0.81, "electronic_energy_to_part_the_unrelaxed_fragments_kJ_per_mol": 516, "their_relaxation_afterwards_kJ_per_mol": {"the rest": -10, "the ligand": -11}}, "ceilings_on_the_rate": {"method": "A rough ceiling, as no path was searched: the equilibrium constant, times the rate at which the two products would rejoin if every collision of hard spheres 5 Å across did so, and at most kT/h. A barrier to rejoining, a change of spin or the need to line up makes the real rate lower, perhaps by powers of ten. It's the forward rate alone, in the high-pressure limit, so a small molecule at a reactor's pressure can be far slower, and a surface far faster. The rates aren't checked against measurements, and an error of 10 kJ/mol changes one 8-fold at 300 °C. The methods share their entropies, whose error can be tenfold too, and isn't in the spread.", "200 °C": {"log10_of_the_rate_per_s": {"ωB97M-V": -35.0, "PBE0-D3(BJ)": -31.6, "r²SCAN-D4": -29.4, "ωB97M(2)": -34.7, "CCSD(T)": -34.4}, "spread_across_methods_in_powers_of_ten": 5.6, "in_ωB97M-V": {"set_by": "the products' parting", "ΔH_kJ_per_mol": 512, "log10_of_the_prefactor_of_exp(−ΔH/RT)_per_s": 21.5}}, "300 °C": {"log10_of_the_rate_per_s": {"ωB97M-V": -25.2, "PBE0-D3(BJ)": -22.4, "r²SCAN-D4": -20.6, "ωB97M(2)": -25.0, "CCSD(T)": -24.7}, "spread_across_methods_in_powers_of_ten": 4.6, "in_ωB97M-V": {"set_by": "the products' parting", "ΔH_kJ_per_mol": 511, "log10_of_the_prefactor_of_exp(−ΔH/RT)_per_s": 21.3}}, "400 °C": {"log10_of_the_rate_per_s": {"ωB97M-V": -18.4, "PBE0-D3(BJ)": -16.0, "r²SCAN-D4": -14.5, "ωB97M(2)": -18.2, "CCSD(T)": -17.9}, "spread_across_methods_in_powers_of_ten": 3.9, "in_ωB97M-V": {"set_by": "the products' parting", "ΔH_kJ_per_mol": 510, "log10_of_the_prefactor_of_exp(−ΔH/RT)_per_s": 21.2}}}, "species": [{"species": "Si(NMe2)3(NSi2H6)", "name": "tris(dimethylamino)(disilylamino)silane", "formula": "C6H24N4Si3", "spin": "singlet", "starts_relaxed": {"by the learned potential": 32, "by DFT, until clearly higher": 1}, "in_PBE0-D3(BJ)": {"bonds_to_the_centre": [{"ligand": "NMe2", "count": 3, "distances_Å": {"Si–N": 1.716}, "bond_order": 0.81, "relaxed_force_constant_N_per_m": 423, "ligand's_intrinsic_charge_e": -0.36}, {"ligand": "NSi2H6", "count": 1, "distances_Å": {"Si–N": 1.737}, "bond_order": 0.77, "relaxed_force_constant_N_per_m": 356, "ligand's_intrinsic_charge_e": -0.43}], "angles_degrees": {"N–Si–N": [106, 110, 111, 112, 113]}, "centre's_charge_e": {"intrinsic": 1.49, "Bader": 3.16}, "dipole_moment_D": 1.84, "highest_filled_level_eV": -6.15, "orbital_gap_eV": 5.85, "zero_point_energy_kJ_per_mol": 806.9, "entropy_at_298_K_J_per_mol_K": 605, "strongest_harmonic_infrared_bands_[cm⁻¹,km/mol]": [[939, 541], [972, 560], [1024, 522], [2204, 362], [2987, 308]], "atoms_Å": "Si 0.000 0.000 0.000; C 1.299 -2.329 0.719; N 0.244 -1.698 -0.030; C -0.402 -2.594 -0.953; H 2.123 -2.668 0.075; H 1.711 -1.643 1.459; H 0.921 -3.208 1.257; H -1.170 -2.074 -1.526; H -0.882 -3.428 -0.425; H 0.309 -3.030 -1.670; C 1.477 0.122 -2.350; N 0.948 0.799 -1.194; C 1.299 2.197 -1.150; H 1.059 0.523 -3.283; H 1.249 -0.943 -2.310; H 2.569 0.230 -2.405; H 0.876 2.669 -0.264; H 0.926 2.735 -2.030; H 2.389 2.330 -1.122; C 1.792 0.987 1.858; N 0.423 0.723 1.494; C -0.489 0.883 2.597; H 2.452 0.842 1.002; H 2.139 0.328 2.667; H 1.915 2.021 2.208; H -0.339 0.126 3.380; H -1.523 0.820 2.261; H -0.357 1.868 3.062; Si -2.078 1.354 -1.609; N -1.687 0.243 -0.338; Si -2.968 -0.648 0.411; H -1.542 0.929 -2.929; H -3.564 1.388 -1.707; H -1.603 2.732 -1.329; H -2.400 -1.577 1.419; H -3.735 -1.436 -0.591; H -3.926 0.264 1.092"}}, {"species": "Si(NMe2)3", "name": "tris(dimethylamido)silicon", "formula": "C6H18N3Si", "spin": "doublet", "⟨S²⟩_in_ωB97M-V": 0.752, "starts_relaxed": {"by the learned potential": 32, "by DFT, until clearly higher": 1}, "in_PBE0-D3(BJ)": {"bonds_to_the_centre": [{"ligand": "NMe2", "count": 3, "distances_Å": {"Si–N": 1.728}, "bond_order": 0.89, "relaxed_force_constant_N_per_m": 370, "ligand's_intrinsic_charge_e": -0.33}], "angles_degrees": {"N–Si–N": [108, 110]}, "centre's_charge_e": {"intrinsic": 1.02, "Bader": 2.32}, "centre's_intrinsic_spin_population": 0.68, "dipole_moment_D": 0.96, "highest_filled_level_eV": -4.45, "orbital_gap_eV": 3.3, "zero_point_energy_kJ_per_mol": 650.1, "entropy_at_298_K_J_per_mol_K": 510, "strongest_harmonic_infrared_bands_[cm⁻¹,km/mol]": [[1016, 439], [1243, 182], [1325, 171], [2982, 630], [3016, 274]], "atoms_Å": "Si 0.000 0.000 0.000; C -2.294 -1.256 -1.024; N -1.234 -1.208 -0.052; C -1.082 -2.426 0.703; H -3.261 -1.434 -0.537; H -2.355 -0.309 -1.560; H -2.146 -2.060 -1.758; H -0.238 -2.343 1.391; H -0.901 -3.293 0.054; H -1.980 -2.638 1.297; C 0.064 0.941 -2.590; N -0.280 1.191 -1.214; C -0.769 2.521 -0.964; H -0.813 1.019 -3.247; H 0.477 -0.064 -2.700; H 0.816 1.653 -2.955; H -0.973 2.652 0.098; H -1.700 2.715 -1.516; H -0.042 3.284 -1.272; C 1.098 1.516 2.009; N -0.021 0.727 1.562; C -1.047 0.552 2.556; H 1.855 1.578 1.225; H 1.572 1.080 2.899; H 0.791 2.539 2.265; H -0.662 0.051 3.454; H -1.862 -0.047 2.151; H -1.459 1.520 2.874"}}, {"species": "NSi2H6", "name": "disilylaminyl radical", "formula": "H6NSi2", "smiles": "[SiH3][N][SiH3]", "spin": "doublet", "⟨S²⟩_in_ωB97M-V": 0.754}], "run_times": ["search over shapes, conformers and spins, with the learned potential OrbMol-v2, 3 runs (9 to 37 atoms): 14 to 250 s each on 4 vCPUs (AMD EPYC).", "PBE0-D3(BJ) relaxations and vibrations, in the DFT code, 2 runs (28 to 37 atoms): 95 to 248 s each on 16 vCPUs (AMD EPYC).", "single points in four functionals, with PBE0's charges and bond orders, in the DFT code, 2 runs (28 to 37 atoms): 55 to 179 s each on 16 vCPUs (AMD EPYC).", "PBE0-D3(BJ) relaxations and vibrations, in the DFT code (9 atoms): 34 s on 4 vCPUs (AMD EPYC).", "single points in four functionals, with PBE0's charges and bond orders, in the DFT code (9 atoms): 33 s on 4 vCPUs (AMD EPYC).", "CCSD(T) in a triple-zeta basis, and MP2 in a quadruple-zeta one, in the DFT code, 2 runs (28 to 37 atoms): 60 to 66 s each on one H200.", "CCSD(T) in a triple-zeta basis, and MP2 in a quadruple-zeta one, in the DFT code (9 atoms): 49 s on 8 vCPUs (AMD EPYC).", "PBE0-D3(BJ) single points of the two unrelaxed fragments, in the DFT code (28 atoms): 10 s on 8 vCPUs (AMD EPYC)."]}